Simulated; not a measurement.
{"formula": "ZrRhZn4", "space_group": "F-43m", "property": "relaxed structure and formation energy", "method": {"name": "r²SCAN", "program": "dft", "known_error": "On alloys and other crystals with few anions or none in our tests, it missed measured formation enthalpies by 0.05 eV per atom and volumes by 1.5% on average. Its competing phases and elements may have used any of our builds. Put on one zero, their energies agreed within 0.13 meV per atom in nine of ten, but about one magnetic run in fifty ended in another state."}, "notes": ["A learned potential took the relaxation's first steps, and DFT finished it. No distortion of lower symmetry was looked for, except any that an order of spins or orbitals brings, so the crystal may be unstable against one.", "The hull is built from a list of measured and predicted phases of these elements, in the same method. Most of those were relaxed by a learned potential and then loosely by DFT, which in a few left the potential's cell as it was.", "In our tests the cohesive energies of 22 transition metals missed by 0.4 eV per atom on average, and a compound carries its elements' errors in proportion.", "The states at the Fermi level are averaged over about 0.1 eV.", "The formation energy is relative to ω-Zr (lower in r²SCAN than its usual form), fcc Rh and hcp Zn.", "Our list of phases has no other structure of this formula, so none was compared.", "r²SCAN can give a metal moments that are too large, or that the real one lacks, and can choose the wrong order."], "values": {"formation_energy_eV_per_atom": -0.374, "energy_above_hull_meV_per_atom": 62, "cohesive_energy_eV_per_atom": 3.21, "band_gap_eV": 0.0, "states_at_fermi_level_per_eV_per_atom": 1.0, "unenhanced_sommerfeld_coefficient_mJ_per_K2_per_mol_of_atoms": 2.37, "density_g_per_cm3": 8.61, "volume_Å3_per_atom": 14.65, "magnetic_order": "ferromagnetic", "kind_of_order_is_decided_in_this_method": true, "net_moment_μB_per_formula_unit": 1.0, "dimensions_of_bonding": 3, "is_polar": false, "nearest_neighbours_Å": {"Zn–Zn": 2.49, "Rh–Zn": 2.93, "Zr–Zn": 2.93}, "neighbours": {"Zr": "12 Zn at 2.93 Å and 4 Rh at 3.06 Å", "Rh": "12 Zn at 2.93 Å and 4 Zr at 3.06 Å", "Zn": "6 Zn (3 at 2.49 and 3 at 2.50 Å), 3 Rh at 2.93 Å and 3 Zr at 2.93 Å [icosahedron]"}, "lowest_mixture_of_other_formulas": [{"formula": "ZrRh2Zn20", "space_group": "Fd-3m", "share_of_atoms": 0.404, "formation_energy_eV_per_atom": -0.262, "structure_is_by_analogy": true}, {"formula": "ZrZn3", "space_group": "P6_3/mmc", "share_of_atoms": 0.333, "formation_energy_eV_per_atom": -0.322, "structure_is_from": "the Materials Project"}, {"formula": "ZrRh2Zn", "space_group": "Fm-3m", "share_of_atoms": 0.263, "formation_energy_eV_per_atom": -0.848, "structure_is_from": "the Materials Project"}], "energy_above_that_mixture_meV_per_atom": 62}, "structure": {"cell": {"a": 7.057}, "sites": [["Zr", "4a", 0, 0, 0], ["Rh", "4c", 0.25, 0.25, 0.25], ["Zn", "16e", 0.6247, 0.6247, 0.6247]], "relaxed_in": "r²SCAN", "before_relaxation": {"source": "a calculated one from the Alexandria database", "space_group": "F-43m", "cell": {"a": 7.137}, "sites": [["Zr", "4a", 0, 0, 0], ["Rh", "4c", 0.25, 0.25, 0.25], ["Zn", "16e", 0.6247, 0.6247, 0.6247]]}}, "run_times": {"relaxation_and_ground_state": ["The learned potential PET-MAD, first guess at the structure, which DFT may not use (6 atoms): 14 s on 4 vCPUs (Intel Xeon).", "r²SCAN single point, 8 runs: from 5 s (6 atoms, 5×5×5 k-mesh, spin-polarised) to 24 s (12 atoms, 256 k-points, spin-polarised, light settings) on 4 vCPUs (AMD EPYC), summing to 88 s.", "r²SCAN single point, 4 runs (spin-polarised, light settings): from 14 s (12 atoms, 256 k-points) to 21 s (24 atoms, 128 k-points) on 16 vCPUs (AMD EPYC), summing to 73 s.", "r²SCAN relaxation (6 atoms, 432 k-points, spin-polarised, 4 steps): 13 s on 4 vCPUs (AMD EPYC).", "r²SCAN single point with band energies, 2 runs (6 atoms, 1,024 k-points, spin-polarised): 16 s (bands at 24 k-points) and 24 s (bands at 96 k-points) on 4 vCPUs (AMD EPYC).", "Together these used 30 vCPU-minutes."]}}